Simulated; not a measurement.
{"formula": "MgCoIO6", "space_group": "P312", "property": "orbital make-up of the electronic states", "method": {"name": "r²SCAN, with Löwdin's projections of the states", "program": "our DFT code", "known_error": "In our tests on 61 crystals, our DFT code and VASP agreed within 0.05 eV on a centre and 1 point on a share nine times in ten, but another choice of orbitals often changes a share by 10 to 60% of itself, and typically moves a centre by 0.1 eV, or by 0.3 for an early metal's d and 0.7 for a metal's p."}, "notes": ["Our DFT code projects the states on free atoms' orbitals, made orthogonal by Löwdin's method, and our own script averages over energy, so counts and shares are approximate.", "A shell's centre is the mean energy of the middle 80% of its filled states, over all its element's atoms, and its marks are the means around their 10% and 90% points. Its count includes its share of the bonds, so a formally empty shell has one too.", "What a shell has below the lowest energy that is counted, as in the 2s bands of N, O and F, is left out, so its count can be short.", "Energies are from the valence-band top, and states are counted down to −12 eV. A shell may have gaps between its marks, so its centre is a mean and needn't be a level. Weight in a distant band can pull a mark far out, and the centre too.", "The shares of the highest filled and the lowest empty state are means over any states that are degenerate with them. Those within 0.3 eV can differ, since a flatter band nearby can outweigh that state.", "The rest of the states lies in shells that aren't named, such as most elements' outer s, or in no orbital, as between the atoms. Most metals' empty p shells aren't projected on, so their neighbours' counts and shares take in part of that weight.", "These states are calculated without spin–orbit coupling, which would split I 5p.", "The remaining notes are on the crystal's structure and ground state.", "The gap in r²SCAN is typically 20 to 30% too narrow, by our tests."], "structure": {"cell": {"a": 4.905, "c": 4.544}, "sites": [["Mg", "1a", 0, 0, 0], ["Co", "1d", "1/3", "2/3", 0.5], ["I", "1f", "2/3", "1/3", 0.5], ["O", "6l", 0.3566, 0.0005, 0.7282]], "relaxed_in": "r²SCAN", "starting_structure": "a calculated one, made by putting other elements into a structure from the Materials Project or the Crystallography Open Database and relaxing it with the learned potential PET-OMat"}, "values": {"filled_shells": {"Co 3d": {"electrons_per_atom": 7.2, "centre_eV": -1.63, "lower_mark_eV": -5.0, "upper_mark_eV": -0.2}, "I 5p": {"electrons_per_atom": 1.4, "centre_eV": -7.41, "lower_mark_eV": -7.8, "upper_mark_eV": -5.3}, "O 2p": {"electrons_per_atom": 5.0, "centre_eV": -3.78, "lower_mark_eV": -7.1, "upper_mark_eV": -1.4}}, "shares_within_0.3_eV_of_the_valence_band_top_percent": {"Co 3d": 63, "O 2p": 35, "the rest": 1}, "shares_within_0.3_eV_of_the_conduction_band_bottom_percent": {"Co 3d": 58, "O 2p": 29, "I 5p": 3, "the rest": 11}, "shares_of_the_highest_filled_state_percent": {"Co 3d": 59, "O 2p": 40, "the rest": 1}, "shares_of_the_lowest_empty_state_percent": {"Co 3d": 54, "O 2p": 29, "I 5p": 3, "the rest": 14}}, "ground_state": {"method": "r²SCAN", "program": "our DFT code", "energy_above_hull_meV_per_atom": 0, "magnetic_order": "none"}, "run_times": {"this_property": ["Our DFT code, r²SCAN single point with density of states (9 atoms, 6×6×6 k-mesh, 2,028-point k-mesh for the density of states): 11 s on 16 vCPUs (AMD EPYC)."]}}